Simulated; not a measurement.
{"formula": "HfAl2", "space_group": "P6_3/mmc", "property": "relaxed structure and ground state", "method": {"name": "r²SCAN", "program": "VASP 6.6.1", "in_general": "The crystal is relaxed with density functional theory in VASP, a plane-wave PAW code, using r²SCAN, a meta-GGA functional, with spin. DFT starts from a learned potential's guess (PET-MAD or PET-OMat) where that lies near the starting structure, and from the starting structure too where the guess goes far. A few collinear magnetic orders are tried wherever a moment survives, and the relaxation keeps the starting symmetry unless such an order lowers it. All this is at 0 K, for perfectly ordered crystals, without zero-point energy, spin–orbit coupling, a Hubbard U or long-range dispersion forces. VASP gives the energies, forces and stresses, and our own optimiser moves the atoms and the cell, with the stress corrected for the finite cutoff.", "caveats": ["In tests, the formation energies of hafnium's oxides and nitrides differed by up to 0.07 eV per atom between programs that used the same functional."]}, "structure": {"cell": {"a": 5.226, "c": 8.641}, "sites": [["Hf", "4f", "1/3", "2/3", 0.064], ["Al", "2a", 0, 0, 0], ["Al", "6h", 0.8292, 0.6584, 0.25]], "relaxed_in": "r²SCAN", "starting_structure": "a calculated one from the Materials Project", "before_relaxation": {"space_group": "P6_3/mmc", "cell": {"a": 5.221, "c": 8.656}, "sites": [["Hf", "4f", "1/3", "2/3", 0.0648], ["Al", "2a", 0, 0, 0], ["Al", "6h", 0.8293, 0.6586, 0.25]]}}, "values": {"volume_Å3_per_atom": 17.03, "density_g_per_cm3": 7.55, "formation_energy_eV_per_atom": -0.517, "cohesive_energy_eV_per_atom": 5.06, "band_gap_eV": 0.0, "magnetic_order": "none"}, "notes_on_the_results": {"notes": ["Relaxed HfAl₂: space group P6_3/mmc, 12 atoms in the primitive cell, 17.03 Å³ per atom, 7.55 g/cm³", "Neighbours: Hf has 12 Al (9 at 3.07 and 3 at 3.09 Å) and 4 Hf at 3.21 Å. Al1 has 6 Al at 2.66 Å and 6 Hf at 3.07 Å [icosahedron]. Al2 has 6 Al (2 at 2.55, 2 at 2.66 and 2 at 2.68 Å) and 6 Hf (4 at 3.07 and 2 at 3.09 Å) [icosahedron].", "Formation energy: −0.517 eV per atom, from hcp Hf (space group P6_3/mmc) and fcc Al (space group Fm-3m).", "Cohesive energy: 5.06 eV per atom, from free atoms. The elements' own are Hf 6.43, Al 3.60. These all leave out spin–orbit coupling, which usually lowers a free atom's energy more than a bound one's, and so would probably lower the crystal's cohesive energy.", "Magnetism: no moments. No lower state came from starting with parallel spins.", "Band gap (r²SCAN): none, as the valence and conduction bands overlap, by at least 0.45 eV. The density of states at the Fermi level, averaged over about 0.1 eV, is 0.28 per eV per atom."]}, "run_times": {"this_calculation": ["VASP, r²SCAN single point, 4 runs (12 atoms): from 48 s (144 k-points, light settings) to 3.5 min (144 k-points, spin-polarised, light settings) on 4 vCPUs (AMD EPYC), summing to 10 min.", "The learned potential PET-OMat, finite-difference Hessian to precondition DFT's relaxation, 2 runs (12 atoms): 8 to 9 s each on 4 vCPUs (Intel Xeon).", "VASP, r²SCAN relaxation, 2 runs (12 atoms, 3 steps): 2.8 min (144 k-points) and 3.0 min (320 k-points) on 16 vCPUs.", "VASP, r²SCAN single point with band energies (12 atoms, 320 k-points, bands at 276 k-points): 6.4 min on 16 vCPUs (AMD EPYC).", "Together these used 3.9 vCPU-hours."]}}